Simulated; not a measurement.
{"formula": "Bi2OSe2", "space_group": "Cmc2_1", "property": "Seebeck coefficient against doping and temperature", "of": {"carriers": "holes"}, "method": {"name": "Boltzmann equation at a constant relaxation time, on HSE06's bands with spin–orbit coupling, as our own script fitted them to its levels and r²SCAN's", "program": "The DFT code and BoltzTraP2 26.3.1", "known_error": "In our tests on 16 doped crystals with gaps under 1 eV in r²SCAN, it missed 66 measured coefficients by 20 μV/K in the median, and nine in ten by under 70."}, "notes": ["BoltzTraP2 interpolated the bands from 232 k-points that symmetry leaves distinct, and misses further points near the edges by about 2 meV.", "Each mass is that of one parabolic band with as many holes and the same conductivity or Seebeck coefficient. Those are of the holes alone, and count the undoped crystal's own among them.", "The values without an axis are for grains of all orientations side by side.", "While one sign of carrier conducts, the coefficient depends on how the relaxation time changes with energy, and not on its length. The second set of values has scattering in proportion to the density of states, which in doped crystals missed measurements by more, nearly always falling short, and sometimes had the wrong sign.", "Doping only moves the Fermi level in the static crystal's bands, which is crude at 10²¹ per cm³. Phonon drag and polarons are left out, and whether the crystal can be so doped or so heated isn't calculated.", "The remaining notes are on the crystal's structure and ground state.", "Without spin–orbit coupling, the gap in r²SCAN+rVV10 of a compound of Pb, Bi or Po can be far wider than the real one, as it is in PbTe and Bi₂Te₃.", "With spin–orbit coupling a gap in r²SCAN+rVV10 is usually too narrow, so it needn't be nearer the real one than the gap without."], "caution": "Some of these results are doubtful; see the notes after them.", "values": {"net_doping_per_cm3": [1e+18, 1e+19, 1e+20, 1e+21], "seebeck_coefficient_microvolt_per_K": {"300 K": [462, 272, 115, 48], "600 K": [578, 382, 201, 89], "900 K": [393, 456, 270, 125]}, "seebeck_coefficient_with_scattering_by_density_of_states_microvolt_per_K": {"300 K": [379, 193, 66, -34], "600 K": [487, 295, 120, -17], "900 K": [-161, 338, 172, 16]}, "seebeck_coefficient_by_axis_microvolt_per_K": {"a": {"300 K": [462, 271, 113, 39], "600 K": [571, 375, 193, 79], "900 K": [325, 445, 261, 120]}, "b": {"300 K": [465, 275, 117, 39], "600 K": [577, 381, 198, 72], "900 K": [354, 446, 260, 107]}, "c": {"300 K": [460, 270, 115, 62], "600 K": [584, 388, 210, 107], "900 K": [488, 471, 286, 141]}}, "conductivity_over_relaxation_time_1e18_per_ohm_m_s": {"300 K": [0.046, 0.45, 4.3, 28], "600 K": [0.04, 0.4, 3.8, 24], "900 K": [0.043, 0.31, 3.0, 21]}, "conductivity_over_relaxation_time_by_axis_1e18_per_ohm_m_s": {"a": {"300 K": [0.042, 0.42, 4.0, 22], "600 K": [0.036, 0.36, 3.4, 19], "900 K": [0.039, 0.27, 2.5, 17]}, "b": {"300 K": [0.044, 0.44, 4.3, 27], "600 K": [0.04, 0.39, 3.7, 23], "900 K": [0.042, 0.3, 2.8, 19]}, "c": {"300 K": [0.05, 0.5, 4.7, 34], "600 K": [0.044, 0.44, 4.2, 31], "900 K": [0.046, 0.36, 3.5, 27]}}, "undoped_seebeck_coefficient_microvolt_per_K": {"600 K": -288, "900 K": -213}, "undoped_seebeck_coefficient_with_scattering_by_density_of_states_microvolt_per_K": {"600 K": -630, "900 K": -433}, "undoped_seebeck_coefficient_by_axis_microvolt_per_K": {"a": {"600 K": -364, "900 K": -285}, "b": {"600 K": -330, "900 K": -254}, "c": {"600 K": -144, "900 K": -71}}, "undoped_conductivity_over_relaxation_time_1e18_per_ohm_m_s": {"600 K": 0.0015, "900 K": 0.038}, "undoped_conductivity_over_relaxation_time_by_axis_1e18_per_ohm_m_s": {"a": {"600 K": 0.0016, "900 K": 0.04}, "b": {"600 K": 0.0016, "900 K": 0.041}, "c": {"600 K": 0.0013, "900 K": 0.032}}, "undoped_carriers_of_each_sign_per_cm3": {"600 K": 1.1e+16, "900 K": 3.3e+17}, "fermi_level_below_the_valence_band_top_eV": {"300 K": [-0.07, 0.0, 0.09, 0.29], "600 K": [-0.2, -0.08, 0.06, 0.26], "900 K": [-0.37, -0.2, -0.01, 0.22]}, "conductivity_mass_in_electron_masses": {"300 K": [0.62, 0.62, 0.65, 1.0], "600 K": [0.7, 0.71, 0.75, 1.2], "900 K": [0.9, 0.91, 0.95, 1.4]}, "seebeck_mass_in_electron_masses": {"300 K": [0.79, 0.81, 0.92, 1.6], "600 K": [0.96, 0.97, 1.0, 1.6], "900 K": [1.2, 1.2, 1.2, 1.6]}, "highest_power_factor_over_relaxation_time_1e10_W_per_m_K2_s": {"300 K": 6.5, "600 K": 19, "900 K": 33}, "doping_at_that_power_factor_per_cm3": {"300 K": 1e+21, "600 K": 8e+20, "900 K": 8e+20}, "seebeck_coefficient_at_that_power_factor_microvolt_per_K": {"300 K": 49, "600 K": 96, "900 K": 139}, "with_a_coefficient_of_at_least_100_microvolt_per_K": {"highest_power_factor_over_relaxation_time_1e10_W_per_m_K2_s": {"300 K": 5.7, "600 K": 19}, "doping_at_that_power_factor_per_cm3": {"300 K": 9e+19, "600 K": 7e+20}, "seebeck_coefficient_at_that_power_factor_microvolt_per_K": {"300 K": 122, "600 K": 100}}, "gap_of_these_bands_eV": 0.79}, "structure": {"cell": {"a": 3.993, "b": 15.716, "c": 7.801}, "sites": [["Bi", "4a", 0, 0.0568, 0], ["Bi", "4a", 0, 0.3316, 0.1551], ["O", "4a", 0, 0.1012, 0.7345], ["Se", "4a", 0, 0.2946, 0.5158], ["Se", "4a", 0, 0.4493, 0.8673]], "relaxed_in": "r²SCAN+rVV10", "starting_structure": "a calculated one from the Alexandria database"}, "ground_state": {"method": "r²SCAN+rVV10", "program": "dft", "energy_above_hull_meV_per_atom": 70, "magnetic_order": "none"}, "notes_on_the_results": {"notes": ["The bands are r²SCAN's, corrected by a fit to HSE06's own levels at 42 k-points. Near the edges the fit misses a point that is left out of it by about 3 meV, on average.", "The bands have a gap of 0.79 eV, against a gap of 0.60 eV in r²SCAN with spin–orbit coupling.", "Within 0.3 eV of their top, the valence bands have maxima at a point near k = (0.35, 1, 0) (2 valleys, in one spin–orbit branch), at a point near k = (0.35, 1, 0) (2 valleys, in one spin–orbit branch, 0.05 eV lower), at a point near k = (0.09, 0.53, 0) (4 valleys, in one spin–orbit branch, 0.25 eV lower) and at Γ (one valley, 0.26 eV lower). Here k is in the reciprocal axes of the conventional cell. Valleys with a barrier of under 15 meV between them count as one. Where the coupling parts the spins, a valley that is named for a point may lie beside it.", "The undoped crystal's own electrons and holes change the coefficient by 10 μV/K or more up to 10¹⁸ per cm³ at 900 K, and the second set's often at heavier doping and lower temperature too. Those values hang on the gap, and on giving electrons and holes the same relaxation time.", "The undoped values hang on the gap, and the coefficient above all on the assumption that electrons and holes have the same relaxation time. At 600 K they hold only for a perfect crystal, since a real one's defects can outnumber so few carriers. At 300 K the gap is too wide for the sums to give them.", "The highest power factor is sought among the dopings of 10¹⁷ to 10²¹ per cm³ that give the coefficient the carriers' own sign, and leave the Fermi level within 0.5 eV of the gap. At 300 and 600 K its coefficient is under 100 μV/K in size, so the carriers' own conduction of heat would leave a poor thermoelectric.", "The remaining notes are on the crystal's structure and ground state.", "Another structure of this formula, one from the Materials Project in space group P4/nmm, lies 37 meV per atom below the crystal."]}, "run_times": {"this_property": ["r²SCAN single point, 2 runs (10 atoms): 11 s (40 k-points) and 24 s (160 k-points) on 4 vCPUs (AMD EPYC).", "r²SCAN single point with band energies, 2 runs (10 atoms, 40 k-points): 15 s (bands at 16 k-points) and 35 s (bands at 88 k-points) on 4 vCPUs (AMD EPYC).", "r²SCAN+SOC single point with band energies, 6 runs (10 atoms, 40 k-points): from 14 s (bands at 12 k-points) to 55 s (bands at 104 k-points) on 16 vCPUs (AMD EPYC), summing to 2.9 min.", "r²SCAN+SOC single point with band energies (10 atoms, 40 k-points, bands at 4 k-points): 32 s on 4 vCPUs (AMD EPYC).", "Gaussian-process model of a hybrid's correction to the bands, 3 runs: 1 to 3 s each on 4 vCPUs (AMD EPYC), summing to 6 s.", "HSE06+SOC single point with band energies, 4 runs (10 atoms, 36 k-points, light settings): from 1.8 min (bands at 9 k-points) to 2.2 min (bands at 6 k-points) on 32 vCPUs (AMD EPYC), summing to 8.0 min.", "BoltzTraP2, band interpolation and Boltzmann transport (10 atoms, 14 bands, 232 irreducible k-points): 4 s on 4 vCPUs (AMD EPYC).", "BoltzTraP2, band interpolation and search for valleys (10 atoms, 14 bands, 232 irreducible k-points): 3 s on 4 vCPUs (AMD EPYC).", "Together these used 5.2 vCPU-hours."]}}